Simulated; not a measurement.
{"formula": "FeCo4Ni8", "space_group": "C2/m", "property": "magnetic ground state among collinear orders", "method": {"name": "r²SCAN", "program": "dft", "known_error": "On metals of V to Ni other than oxides and halides in our tests, it told rightly whether a magnet has a net moment or is an antiferromagnet in 82 of 96, made strong magnets' net moments 14% too large on average, and gave moments to 13 of 22 that have no magnetic order. Its competing phases and elements may have used any of our builds. Put on one zero, their energies agreed within 0.13 meV per atom in nine of ten, but about one magnetic run in fifty ended in another state."}, "notes": ["The moments are spins alone, and a site's is that within a sphere whose radius is about 0.4 of its atom's shortest bond.", "A label such as Co1 counts that element's sites, in the structure's order.", "Moments that are too large can reverse the polarisation's sign, as they do in iron.", "r²SCAN puts the magnetic metals Cr, Fe and Co too low in energy beside many of their compounds, so one that has been made can seem unstable, most of all where that element is among its competing phases.", "In our tests r²SCAN made most magnetic metals' net moments too large, a few by over half. A weak moment can be several times too large, and even a large one may not be real."], "caution": "Some of these results are doubtful; see the notes after them.", "structure": {"cell": {"a": 7.854, "b": 3.466, "c": 10.232, "beta": 94.63}, "sites": [["Fe", "2a", 0, 0, 0], ["Co", "4i", 0.1571, 0, 0.5377], ["Co", "4i", 0.3857, 0, 0.845], ["Ni", "4i", 0.0814, 0, 0.769], ["Ni", "4i", 0.2276, 0, 0.3086], ["Ni", "4i", 0.3061, 0, 0.078], ["Ni", "4i", 0.4635, 0, 0.6151]], "relaxed_in": "r²SCAN", "starting_structure": "a calculated one from the Alexandria database"}, "values": {"magnetic_order": "ferromagnetic", "kind_of_order_is_decided_in_this_method": true, "net_moment_μB_per_formula_unit": 15.85, "magnetisation_T": 1.33, "site_moments_μB": {"Fe": 3.02, "Co1": 2.0, "Co2": 1.94, "Ni1": 0.76, "Ni2": 0.78, "Ni3": 0.76, "Ni4": 0.75}, "spin_polarisation_at_fermi_level_percent": -67, "list_of_orders": [{"order": "parallel spins", "energy_meV_per_magnetic_atom": 0}, {"order": "spins opposed in all of the Co1–Co1 pairs at 2.43 Å, none of the Co2–Fe pairs at 2.47 Å, all of the Co1–Co1 pairs at 2.52 Å and none of the Co1–Co2 pairs at 3.49 Å", "energy_meV_per_magnetic_atom": 65}, {"order": "spins opposed in all of the Co1–Co1 pairs at 2.43 Å, none of the Co2–Fe pairs at 2.47 Å, all of the Co1–Co1 pairs at 2.52 Å and half of the Co1–Co2 pairs at 3.49 Å", "energy_meV_per_magnetic_atom": 69}, {"order": "Co opposed to Fe (spins opposed in none of the Co1–Co1 pairs at 2.43 Å, all of the Co2–Fe pairs at 2.47 Å, none of the Co1–Co1 pairs at 2.52 Å and none of the Co1–Co2 pairs at 3.49 Å)", "energy_meV_per_magnetic_atom": 92}]}, "ground_state": {"method": "r²SCAN", "program": "dft", "energy_above_hull_meV_per_atom": 35}, "notes_on_the_results": {"notes": ["By their coarse meshes of k-points, the list's energies can be several meV off.", "The polarisation is averaged over about 0.1 eV, and is negative since it favours the minority spin.", "This is the lowest state found from 29 collinear starts. The list's distances and energies, per Fe or Co or Ni atom, are from rougher runs with fewer k-points, on the structure relaxed from parallel spins. With the two compared states relaxed and with the full k-points, the best other state lies 60 meV per Fe or Co or Ni atom higher. The list leaves out further states, from +70 up."]}}